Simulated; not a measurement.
{"material": "LuCu4Al8", "space_group": "I4/mmm (139)", "method": "Plane-wave PAW DFT in our DFT code, on a perfect, fully ordered crystal, which may really be disordered, or stable only at another pressure or temperature. The main method, r²SCAN, relaxed it at 0 K within its space group, and searched its primitive cell for a lower electronic or magnetic state. Its Fermi surface is in r²SCAN, PBEsol, LAK (the meta-GGA of Lebeda, Aschebrock and Kümmel), HSE06 and r²SCAN with spin–orbit coupling, all from that structure and any moments, with no further search. Spin–orbit coupling is left out unless it's named. The interpolated bands were cut into sheets at a row of energies, for a thermal mean at 295 K, and Chambers's formula was summed over the electrons' semiclassical orbits on them, without magnetic breakdown. Except in any section on phonons, the scattering isn't calculated. Every state is assumed to have either the same mean free path λ or the same relaxation time, whose size then cancels from the weak-field Hall coefficient. In r²SCAN, PBEsol, LAK, HSE06 and r²SCAN with spin–orbit coupling the sheets are the program's coarser ones, since the run with the usual ones failed. The Hall tensors for assumed scattering in r²SCAN, PBEsol, LAK, HSE06 and r²SCAN with spin–orbit coupling, at 295 K, and any bands' parts of them, come instead from further runs, in which our own code summed the weak-field limit of Chambers's formula over the sheets' triangles, with no orbits. Those sheets were cut at the usual accuracy.", "definitions": "The Hall tensor R is that of E = (R B) × J, and is negative for electrons. Its mean is a third of its trace. The Hall density is 1/|eR|, from that mean, and counts the carriers only for a single round pocket. ρλ is the resistivity times an equal path, and its mean is that of the mean conductivity. The Hall mobility is the size of the mean R over the mean resistivity, so in an anisotropic metal it mixes directions. It's left out where the anisotropy is extreme, or puts it above the mobility for every choice of axes. The ballistic conductance is per area of the named plane. x lies along a, y in the plane of a and b, and z at right angles to both.", "tests": "Our tests, as shares of a Hall tensor's largest component (or of 0.5e-10 m³/C, if that is more), for assumed scattering: in the main method, finer meshes and sheets moved about 4,000 metals' tensors at 0 K by a median 0.3%, about one in 100 by over 10%, and the worst by 56%. Our own sum over the triangles stands in for the orbits where the usual sheets failed, where ρλ differs over tenfold between directions, or where the tensors at 0 and 295 K lie very far apart. In PBEsol, VASP with BoltzTraP2 repeated 131 cells of up to 8 atoms within a median 2.5% for equal paths and 5% for equal times, though a tenth were over about 20% off, and the worst 73%. The finer settings moved the mean transverse magnetoresistance at 100 T nm by a median 0.3% of itself and up to 20%, where it's over 0.001%. HSE06's k-mesh is twice as coarse as the others', and neither it nor the phonons' meshes were tested.", "lab_check": "Our Hall coefficients missed their lab check, which was fixed beforehand for equal paths. In 15 nonmagnetic compounds at room temperature, two of them silicides and none an aluminide, the main method's differed from the measured ones by a median 59%, with one sign wrong, and 5 of 14 elements' signs were wrong too. For equal times the compounds' differed by 57%, with no sign wrong. With the phonons' own scattering they differed by 39%, with no sign wrong, in the 14 that gave a value. Most of the measurements are of films or were read off figures, and three doubtful ones were left out. Other studies of three of our worst misses, which we looked for only afterwards, differ from those used by up to tenfold and lie nearer to ours, so these figures may overstate our errors up to twofold.", "series": ["Crystals in I4/mmm with 4+4 Al, 4 Cu and 1 X in the primitive cell: Hall coefficients"], "doubts": ["Some of these results are doubtful; see the notes after them."], "with_the_phonons'_scattering": "Its phonons weren't calculated, so its stability is unchecked too.", "Hall_coefficient_at_295_K_for_assumed_scattering_1e-10_m3_C": {"r²SCAN": {"equal_mean_free_paths": {"field along a": 1.56, "field along c": -1.12, "mean": 0.669}, "equal_relaxation_times": {"field along a": 4.56, "field along c": 2.5, "mean": 3.87}}, "PBEsol": {"equal_mean_free_paths": {"field along a": 2.1, "field along c": -0.208, "mean": 1.33}, "equal_relaxation_times": {"field along a": 4.72, "field along c": 2.75, "mean": 4.06}}, "LAK": {"equal_mean_free_paths": {"field along a": 1.9, "field along c": -1.0, "mean": 0.934}, "equal_relaxation_times": {"field along a": 5.09, "field along c": 2.49, "mean": 4.23}}, "HSE06": {"equal_mean_free_paths": {"field along a": 2.86, "field along c": -0.938, "mean": 1.59}, "equal_relaxation_times": {"field along a": 5.84, "field along c": 1.83, "mean": 4.5}}, "r²SCAN with spin–orbit coupling": {"equal_mean_free_paths": {"field along a": 1.61, "field along c": -1.06, "mean": 0.721}, "equal_relaxation_times": {"field along a": 4.4, "field along c": 2.43, "mean": 3.75}}}, "its_mean_for_equal_paths": {"sign": "All 5 methods with a value have it positive, though they share that assumption.", "range_across_methods_1e-10_m3_C": 0.921, "as_percent_of_their_mean_size": 88.0}, "from_that_mean": {"r²SCAN": {"sign": "as of holes", "Hall_density_1e22_per_cm3": 9.34, "Hall_density_per_atom": 1.38, "Hall_mobility_for_each_nm_of_path_cm2_V_s": 0.393}, "PBEsol": {"sign": "as of holes", "Hall_density_1e22_per_cm3": 4.69, "Hall_density_per_atom": 0.693, "Hall_mobility_for_each_nm_of_path_cm2_V_s": 0.785}, "LAK": {"sign": "as of holes", "Hall_density_1e22_per_cm3": 6.68, "Hall_density_per_atom": 0.987, "Hall_mobility_for_each_nm_of_path_cm2_V_s": 0.541}, "HSE06": {"sign": "as of holes", "Hall_density_1e22_per_cm3": 3.91, "Hall_density_per_atom": 0.578, "Hall_mobility_for_each_nm_of_path_cm2_V_s": 0.907}, "r²SCAN with spin–orbit coupling": {"sign": "as of holes", "Hall_density_1e22_per_cm3": 8.66, "Hall_density_per_atom": 1.28, "Hall_mobility_for_each_nm_of_path_cm2_V_s": 0.422}}, "by_band_in_r²SCAN_for_equal_paths": {"about": "The bands near the Fermi level, upwards in energy, but for those with next to no part. Two that a screw axis sticks together on a face of the zone count as one.", "bands": [{"percent_of_the_conductivity": 0.9, "part_of_the_mean_Hall_coefficient_1e-10_m3_C": 0.362}, {"percent_of_the_conductivity": 16.9, "part_of_the_mean_Hall_coefficient_1e-10_m3_C": 4.11}, {"percent_of_the_conductivity": 76.1, "part_of_the_mean_Hall_coefficient_1e-10_m3_C": -1.95}, {"percent_of_the_conductivity": 6.1, "part_of_the_mean_Hall_coefficient_1e-10_m3_C": -1.86}]}, "magnetoresistance": {"about": "The rise of the resistivity in a field, in % and to no finer than 0.001, for equal paths. It depends only on the field times the path. A mean is over fields and currents along x, y and z. These values have no lab check.", "transverse_mean": {"r²SCAN": {"100 T nm": 3.9, "1000 T nm": 86.0}, "PBEsol": {"100 T nm": 4.1, "1000 T nm": 89.0}, "LAK": {"100 T nm": 3.7, "1000 T nm": 85.0}, "HSE06": {"100 T nm": 3.5, "1000 T nm": 79.0}, "r²SCAN with spin–orbit coupling": {"100 T nm": 3.8, "1000 T nm": 86.0}}, "longitudinal_mean": {"r²SCAN": {"100 T nm": 2.0, "1000 T nm": 27.0}, "PBEsol": {"100 T nm": 2.1, "1000 T nm": 30.0}, "LAK": {"100 T nm": 1.9, "1000 T nm": 26.0}, "HSE06": {"100 T nm": 1.7, "1000 T nm": 25.0}, "r²SCAN with spin–orbit coupling": {"100 T nm": 1.9, "1000 T nm": 27.0}}, "in_r²SCAN_at_100_T_nm": {"field along x": {"current along x": 2.0, "current along y": 4.1, "current along z": 4.2}, "field along y": {"current along x": 4.1, "current along y": 2.0, "current along z": 4.2}, "field along z": {"current along x": 3.3, "current along y": 3.3, "current along z": 2.0}}}, "Fermi_surface": {"r²SCAN": {"rho_lambda_1e-16_ohm_m2": {"along a": 17.8, "along c": 15.6, "mean": 17.0}, "mean_speed_1e5_m_s": 7.04, "ballistic_conductance_1e15_S_m2": {"(001)": 0.476, "(100)": 0.418, "(110)": 0.442, "(101)": 0.456, "(111)": 0.447}}, "PBEsol": {"rho_lambda_1e-16_ohm_m2": {"along a": 17.4, "along c": 16.1, "mean": 17.0}, "mean_speed_1e5_m_s": 6.92, "ballistic_conductance_1e15_S_m2": {"(001)": 0.47, "(100)": 0.421, "(110)": 0.45, "(101)": 0.451, "(111)": 0.444}}, "LAK": {"rho_lambda_1e-16_ohm_m2": {"along a": 17.9, "along c": 16.1, "mean": 17.3}, "mean_speed_1e5_m_s": 7.06, "ballistic_conductance_1e15_S_m2": {"(001)": 0.466, "(100)": 0.414, "(110)": 0.438, "(101)": 0.447, "(111)": 0.439}}, "HSE06": {"rho_lambda_1e-16_ohm_m2": {"along a": 17.5, "along c": 17.7, "mean": 17.6}, "mean_speed_1e5_m_s": 8.3, "ballistic_conductance_1e15_S_m2": {"(001)": 0.44, "(100)": 0.411, "(110)": 0.445, "(101)": 0.425, "(111)": 0.422}}, "r²SCAN with spin–orbit coupling": {"rho_lambda_1e-16_ohm_m2": {"along a": 17.9, "along c": 15.7, "mean": 17.1}, "mean_speed_1e5_m_s": 6.98, "ballistic_conductance_1e15_S_m2": {"(001)": 0.473, "(100)": 0.415, "(110)": 0.439, "(101)": 0.453, "(111)": 0.445}}}, "at_0_K": {"Hall_coefficient_1e-10_m3_C": {"r²SCAN": {"equal_mean_free_paths": {"field along a": -0.284, "field along c": -2.47, "mean": -1.01}, "equal_relaxation_times": {"field along a": 3.8, "field along c": 1.89, "mean": 3.17}}}, "largest_change_of_a_component_with_finer_meshes_and_sheets_in_r²SCAN": {"equal_mean_free_paths": {"1e-10_m3_C": 0.002, "percent_of_the_largest_component": 0.1}, "equal_relaxation_times": {"1e-10_m3_C": 0.009, "percent_of_the_largest_component": 0.2}}}, "copper_calculated_likewise": {"Hall_coefficient_at_295_K_1e-10_m3_C": {"with_the_phonons'_scattering": {"r²SCAN": -0.399, "PBEsol": -0.389, "RPBE": -0.477}, "equal_mean_free_paths": {"r²SCAN": -0.357, "PBEsol": -0.358, "LAK": -0.35, "HSE06": -0.375}, "equal_relaxation_times": {"r²SCAN": -0.452, "PBEsol": -0.453, "LAK": -0.444, "HSE06": -0.472}}, "transverse_magnetoresistance_at_100_T_nm_percent": {"r²SCAN": 0.027, "PBEsol": 0.027, "LAK": 0.027, "HSE06": 0.028}}, "structure_in_r²SCAN": {"conventional_cell": {"lengths_A": [8.7099, 8.7099, 5.0609], "angles_deg": [90.0, 90.0, 90.0]}, "primitive_vectors_A": [[-4.355, 4.355, 2.5305], [4.355, -4.355, 2.5305], [4.355, 4.355, -2.5305]], "fractional_sites": [["Lu", 0.0, 0.0, 0.0], ["Cu", 0.5, 0.5, 0.5], ["Cu", 0.0, 0.0, 0.5], ["Cu", 0.5, 0.0, 0.0], ["Cu", 0.0, 0.5, 0.0], ["Al", 0.0, 0.3474, 0.3474], ["Al", 0.0, 0.6526, 0.6526], ["Al", 0.3474, 0.0, 0.3474], ["Al", 0.6526, 0.0, 0.6526], ["Al", 0.5, 0.2822, 0.7822], ["Al", 0.5, 0.7178, 0.2178], ["Al", 0.2822, 0.5, 0.7822], ["Al", 0.7178, 0.5, 0.2178]]}, "notes_on_the_results": {"doubts": ["For a field along at least one axis, the Hall coefficient's sign depends on the scattering.", "In r²SCAN its bands' parts of the mean Hall coefficient for equal paths nearly cancel, so unequal scattering could change even its sign."]}, "run_times": ["r²SCAN relaxation of the crystal, with a search for lower electronic states, in our DFT code (13 atoms): 265 s on 32 vCPUs (AMD EPYC).", "r²SCAN Fermi sheets at 295 K, with their orbits in a magnetic field, in our DFT code, in which at least one calculation stopped for want of memory: 203 s on 16 vCPUs (Intel Xeon).", "r²SCAN Fermi sheets at 295 K, with their orbits in a magnetic field, in our DFT code (13 atoms): 108 s on 16 vCPUs (AMD EPYC).", "r²SCAN Fermi sheets at 0 K, with their orbits in a magnetic field, in our DFT code, 2 runs (13 atoms): 133 to 165 s each on 16 vCPUs (AMD EPYC, Intel Xeon).", "PBEsol Fermi sheets at 295 K, with their orbits in a magnetic field, in our DFT code, in which at least one calculation stopped for want of memory: 194 s on 16 vCPUs (Intel Xeon).", "PBEsol Fermi sheets at 295 K, with their orbits in a magnetic field, in our DFT code (13 atoms): 85 s on 16 vCPUs (Intel Xeon).", "LAK Fermi sheets at 295 K, with their orbits in a magnetic field, in our DFT code, in which at least one calculation stopped for want of memory: 91 s on 16 vCPUs (AMD EPYC).", "LAK Fermi sheets at 295 K, with their orbits in a magnetic field, in our DFT code (13 atoms): 68 s on 16 vCPUs (AMD EPYC).", "HSE06 Fermi sheets at 295 K, with their orbits in a magnetic field, in our DFT code, in which at least one calculation stopped for want of memory: 336 s on 16 vCPUs (Intel Xeon).", "HSE06 Fermi sheets at 295 K, with their orbits in a magnetic field, in our DFT code (13 atoms): 125 s on 16 vCPUs (Intel Xeon).", "r²SCAN with spin–orbit coupling Fermi sheets at 295 K, with their orbits in a magnetic field, in our DFT code, in which at least one calculation stopped for want of memory: 668 s on 16 vCPUs (Intel Xeon).", "r²SCAN with spin–orbit coupling Fermi sheets at 295 K, with their orbits in a magnetic field, in our DFT code (13 atoms): 537 s on 16 vCPUs (Intel Xeon).", "r²SCAN Fermi sheets at 295 K, for the sum over their triangles, in our DFT code (13 atoms): 1,648 s on 16 vCPUs (Intel Xeon).", "PBEsol Fermi sheets at 295 K, for the sum over their triangles, in our DFT code (13 atoms): 436 s on 16 vCPUs (AMD EPYC).", "LAK Fermi sheets at 295 K, for the sum over their triangles, in our DFT code (13 atoms): 422 s on 16 vCPUs (AMD EPYC).", "HSE06 Fermi sheets at 295 K, for the sum over their triangles, in our DFT code (13 atoms): 1,803 s on 16 vCPUs (AMD EPYC 9755).", "r²SCAN with spin–orbit coupling Fermi sheets at 295 K, for the sum over their triangles, in our DFT code, in which at least one calculation stopped for want of memory: 282 s on 16 vCPUs (Intel Xeon).", "r²SCAN with spin–orbit coupling Fermi sheets at 295 K, for the sum over their triangles, in our DFT code (13 atoms): 3,510 s on 32 vCPUs (Intel Xeon)."]}